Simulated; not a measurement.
{"formula": "CaLa2GaN", "space_group": "P4/mmm", "property": "Bader charges", "method": {"name": "r²SCAN+rVV10, with Bader's analysis of the density", "program": "our DFT code", "known_error": "In our tests on over 100 crystals, our DFT code's and VASP's mean charges of an element differed by 0.01 e in the median, and by about 0.3 e at most, in perchlorates, where our DFT code's match a calculation with all the electrons."}, "notes": ["A Bader charge is not an oxidation state: in a salt it's usually smaller, and in an alloy it also counts how the atoms share the space.", "Our own script averages the atoms' charges, and gives any maximum of the density on a bond between two like atoms of a non-metal or metalloid to those atoms.", "Electrons between the atoms, as in an electride, count as an atom's unless the density has a maximum there."], "values": {"mean_charges_e": {"Ca": 1.3, "La": 1.35, "Ga": -2.11, "N": -1.89}, "mean_basin_volumes_Å3": {"Ca": 14.8, "La": 24.9, "Ga": 42.9, "N": 16.0}}, "structure": {"cell": {"a": 5.063, "c": 4.819}, "sites": [["Ca", "1a", 0, 0, 0], ["La", "2e", 0, 0.5, 0.5], ["Ga", "1c", 0.5, 0.5, 0], ["N", "1b", 0, 0, 0.5]], "relaxed_in": "r²SCAN+rVV10", "starting_structure": "a calculated one from the Alexandria database"}, "ground_state": {"method": "r²SCAN+rVV10", "program": "our DFT code", "energy_above_hull_meV_per_atom": 0, "magnetic_order": "none"}, "run_times": {"this_property": ["Our DFT code, r²SCAN+rVV10 single point with Bader charges (5 atoms, 686 k-points): 13 s on 4 vCPUs (AMD EPYC)."]}}